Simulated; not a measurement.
{"film": "amorphous In–Ga–Zn oxide (In:Ga:Zn = 2:3:1)", "defect": "an oxygen vacancy", "method": "Plane-wave PAW DFT in VASP 6.6.1, with the potentials In_d, Ga_d_GW, Zn, O and H, at 450 eV, in a periodic amorphous cell of about 72 metal atoms, made self-consistent at the one k-point (¼, ¼, ¼). Each run begins with a rough one in PBEsol, which in a charged cell gives a BRMIX warning, as it starts from neutral atoms. Every run is a single point at a structure that r²SCAN relaxed in our DFT code, in a cell that a learned potential had quenched. A defect's structure is a minimum from a search about one site. It needn't be the lowest there, nor its charge the stable one. The cell has one defect for about 100 O, and a uniform background cancels any charge. Its O are matched to the perfect film's by the least movement, which also names any vacant site, and a distance from the defect is from the nearest of that site and its H. The O K edge is the absorption of X-rays by one O's 1s electron, in the dipole approximation, as the mean of three polarisations. The cell is made self-consistent, without spin, with a whole 1s electron or half of one taken from that O and from the cell, in the meta-GGA r²SCAN or LAK. With that density held, the empty levels are found at four special k-points. A line's energy is its level, plus the cost in total energy of the whole hole in the same functional, plus one constant for each method, which puts crystalline ZnO's highest peak at 537.6 eV, the median of seven published spectra, which span 1.1 eV. Lines are Gaussians, 1 eV wide at half height, and there are no vibrations or excitations of a second electron. Everything is for 528 to 548 eV. The edge is where the cross-section first reaches 0.25 Mb, the mean energy is weighted by it, and a peak is a maximum that stands out by 3% of the highest. An initial-state shift is the depth of r²SCAN's 1s level with no hole, less the mean in the perfect cell. For that, the levels of the half of the atoms that lie furthest from the defect are aligned with the perfect cell's. The O is the hydroxyl's, or at a vacancy the one within 4 Å whose level the vacancy changes most, up or down. It's compared with the O at the same site of the perfect film. A film's spectrum would be the mean over all its O. In, Ga and Zn count as bonded to O within 2.65, 2.35 and 2.5 Å, and to H within 2.45, 2.2 and 2.25, and H to O within 1.3.", "film's_making": "The film is modelled by 8 cubic, periodic and stoichiometric cells of 174 atoms, with no surface and no hydrogen of their own. A learned potential cooled each from a melt, at 10 K/ps from 1,900 to 700 K, at no pressure. r²SCAN relaxed the cells to zero pressure, though a cube keeps a shear stress of about 1 GPa, and aged them: it put a vacancy (neutral, and +2) or a proton at each O, or a hydride beside each metal atom, relaxed, undid that and relaxed again, and kept any form that was over 0.04 eV lower with no O–O or metal–metal bond. A wider search can still find lower ones. A sputtered or ALD film isn't made so, and its structure may differ.", "known_errors": "At three sites in r²SCAN with a whole hole, a 3×3×3 mesh in place of the four k-points changed the cross-section by 1% on average, and moved the edge and peaks by at most 0.1 eV, though a faint peak can come or go. No larger cell was tried, and no second code has repeated a spectrum.", "lab_check": "Six measured peaks of crystalline β-Ga₂O₃, In₂O₃ and Mg(OH)₂ were compared with our nearest ones. On the scale that we had fixed beforehand, from the highest peaks of ZnO and MgO, r²SCAN's with a whole hole were 1.0 eV off on average, or 30% of the peaks' spacing, which misses our bar of 15%. That matched different peaks of MgO, so after seeing the spectra we set the scale here on ZnO alone. On it the miss is 0.5 eV (15%) with a whole hole in either functional, which is no fresh test. Half a hole does as well on the oxides, but gives no separate first peak in the hydroxide. The heights weren't checked, and we found no measured spectrum of a film like these or of a defect.", "series": "O K edges: oxygen vacancies in amorphous In–Ga–Zn oxide (In:Ga:Zn = 2:3:1)", "cell": {"name": "cell 1, site 86", "atoms_with_no_defect": "In24 Ga36 Zn12 O102", "side_Å": 13.03, "film's_density_g/cm³": 5.81}, "charge": "0", "metals_about_the_vacant_site_in_the_perfect_film": "InGa2", "atoms_within_4_Å_of_the_defect_or_described_below,_by_their_numbers_in_this_cell,_xyz_in_Å": "the vacant site: 0.00 0.00 0.00; In 8: -0.40 -0.81 0.99; Ga 29: -1.26 1.20 -0.51; O 81: 0.97 1.52 1.52; Ga 35: 2.23 0.82 0.35; O 140: 2.47 -0.98 -0.19; O 156: 0.04 -2.72 0.16; O 159: -0.08 2.70 -0.65; O 132: 1.17 -1.11 2.44; O 97: -1.78 0.91 -2.36; O 147: -1.95 -0.82 2.41; In 16: 1.59 -2.61 -1.32; O 145: 2.60 1.84 -1.07; O 169: 0.58 -1.67 -2.94; Zn 64: -0.48 -0.13 -3.42; Zn 67: 0.92 0.60 3.31; O 83: -2.76 2.20 0.00; Ga 53: 1.11 2.74 -2.09; Ga 32: 0.55 3.36 1.22; O 154: 0.97 1.33 -3.43; O 162: 3.60 0.50 1.58; O 120: -3.87 -0.91 0.12", "about_this_form": ["The perfect film here is a lower form of the cell, to which the search for this defect led."], "O": "atom 162", "is": "the most changed O within 4 Å", "neighbours_(and_how_many_O_each_metal_has)": "Ga at 1.87 Å (4 O), Zn at 1.89 Å (4 O), In at 2.15 Å (6 O), In at 2.20 Å (6 O)", "from_the_defect_Å": 3.97, "in_the_perfect_film": "Zn at 1.89 Å (4 O), Ga at 2.06 Å (5 O), In at 2.12 Å (6 O), In at 2.14 Å (6 O)", "moved_from_there_Å": 0.09, "initial-state_shift_in_r²SCAN_eV": 0.26, "of_which_the_change_from_the_perfect_film_eV": 0.57, "absorption_in_the_perfect_film": {"cross-section_in_Mb_at_every_0.5_eV_from_528_eV": {"r²SCAN, whole hole": "0.00 0.00 0.00 0.00 0.00 0.01 0.03 0.08 0.17 0.31 0.52 0.75 0.95 1.06 0.95 0.71 0.68 0.73 0.69 0.66 0.63 0.61 0.73 0.82 0.75 0.63 0.58 0.61 0.65 0.64 0.57 0.45 0.38 0.38 0.40 0.38 0.34 0.31 0.30 0.31 0.32", "r²SCAN, half a hole": "0.00 0.00 0.00 0.00 0.01 0.02 0.06 0.12 0.21 0.33 0.49 0.66 0.87 1.07 0.99 0.81 0.79 0.80 0.78 0.73 0.67 0.73 0.89 0.94 0.85 0.79 0.79 0.80 0.81 0.78 0.68 0.55 0.51 0.52 0.52 0.46 0.40 0.38 0.39 0.39 0.36", "LAK, whole hole": "0.00 0.00 0.00 0.00 0.00 0.01 0.03 0.09 0.18 0.32 0.52 0.75 0.92 1.00 0.89 0.71 0.71 0.72 0.64 0.60 0.57 0.57 0.69 0.77 0.71 0.61 0.57 0.59 0.62 0.63 0.58 0.45 0.37 0.37 0.38 0.36 0.32 0.30 0.30 0.31 0.32"}, "peaks_in_eV_(and_Mb)": {"r²SCAN, whole hole": "534.5 (1.06), 536.5 (0.73), 539.5 (0.82), 542.2 (0.66)", "r²SCAN, half a hole": "534.6 (1.08), 539.4 (0.95)", "LAK, whole hole": "534.5 (1.00), 536.3 (0.73), 539.5 (0.77), 542.3 (0.64)"}, "edge_eV": {"r²SCAN, whole hole": 532.29, "r²SCAN, half a hole": 532.21, "LAK, whole hole": 532.26}, "mean_energy_eV": {"r²SCAN, whole hole": 538.96, "r²SCAN, half a hole": 539.27, "LAK, whole hole": 538.94}}, "absorption_with_the_defect": {"cross-section_in_Mb_at_every_0.5_eV_from_528_eV": {"r²SCAN, whole hole": "0.00 0.00 0.00 0.00 0.00 0.00 0.00 0.02 0.06 0.16 0.33 0.58 0.80 0.93 0.96 0.93 0.94 0.96 0.92 0.78 0.71 0.70 0.73 0.76 0.75 0.67 0.62 0.60 0.56 0.54 0.52 0.43 0.33 0.27 0.27 0.30 0.31 0.32 0.32 0.32 0.34", "r²SCAN, half a hole": "0.00 0.00 0.00 0.00 0.00 0.00 0.02 0.06 0.12 0.21 0.35 0.52 0.65 0.77 0.88 0.94 0.97 1.03 1.01 0.93 0.84 0.82 0.90 0.97 0.91 0.82 0.81 0.78 0.72 0.73 0.68 0.53 0.39 0.35 0.36 0.37 0.38 0.37 0.35 0.37 0.41", "LAK, whole hole": "0.00 0.00 0.00 0.00 0.00 0.00 0.00 0.02 0.07 0.17 0.34 0.58 0.78 0.90 0.92 0.91 0.94 0.96 0.87 0.72 0.66 0.66 0.69 0.72 0.70 0.65 0.60 0.58 0.55 0.52 0.51 0.43 0.33 0.27 0.27 0.29 0.30 0.31 0.30 0.31 0.34"}, "peaks_in_eV_(and_Mb)": {"r²SCAN, whole hole": "534.8 (0.96), 536.5 (0.96), 539.6 (0.77)", "r²SCAN, half a hole": "536.6 (1.03), 539.5 (0.97)", "LAK, whole hole": "536.4 (0.96), 539.6 (0.72)"}, "edge_eV": {"r²SCAN, whole hole": 532.79, "r²SCAN, half a hole": 532.68, "LAK, whole hole": 532.77}, "mean_energy_eV": {"r²SCAN, whole hole": 538.96, "r²SCAN, half a hole": 539.31, "LAK, whole hole": 538.95}}, "change_from_the_perfect_film_eV": {"edge": {"r²SCAN, whole hole": 0.5, "r²SCAN, half a hole": 0.47, "LAK, whole hole": 0.52}, "mean energy": {"r²SCAN, whole hole": 0.01, "r²SCAN, half a hole": 0.04, "LAK, whole hole": 0.01}}, "run_times": ["r²SCAN ground state, with core levels and field gradients, in VASP, 2 runs (173 to 174 atoms): 734 to 935 s each on 16 vCPUs (AMD EPYC).", "r²SCAN single point with a core hole, and its absorption at that density, in VASP, 2 runs (173 to 174 atoms): 2,975 to 3,280 s each on 16 vCPUs (AMD EPYC, Intel Xeon).", "r²SCAN single point with half a core hole, and its absorption at that density, in VASP, 2 runs (173 to 174 atoms): 3,093 to 3,280 s each on 16 vCPUs (AMD EPYC).", "LAK single point with a core hole, and its absorption at that density, in VASP, 2 runs (173 to 174 atoms): 2,408 to 2,588 s each on 16 vCPUs (AMD EPYC).", "LAK ground state, with core levels and field gradients, in VASP, 2 runs (173 to 174 atoms): 705 to 3,813 s each on 16 vCPUs (AMD EPYC)."]}